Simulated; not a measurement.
{"formula": "Y4ScIn", "space_group": "P2_1/m", "property": "magnetic ground state among collinear orders", "method": {"name": "r²SCAN", "program": "dft", "known_error": "On metals with no moment on V to Ni or in an f shell in our tests, it told rightly whether a magnet has a net moment or is an antiferromagnet in 4 of 7, gave moments to 7 of 18 that have no magnetic order, and made weak magnets' moments several times too large. Its competing phases and elements may have used any of our builds. Put on one zero, their energies agreed within 0.13 meV per atom in nine of ten, but about one magnetic run in fifty ended in another state."}, "notes": ["The moments are spins alone, and a site's is that within a sphere whose radius is about 0.4 of its atom's shortest bond.", "A label such as Y2 counts that element's sites, in the structure's order.", "r²SCAN can give a metal moments that are too large, or that the real one lacks, and can choose the wrong order."], "caution": "Some of these results are doubtful; see the notes after them.", "values": {"magnetic_order": "ferromagnetic", "kind_of_order_is_decided_in_this_method": false, "net_moment_μB_per_formula_unit": 1.48, "magnetisation_T": 0.097, "site_moments_μB": {"Y2": 0.11, "Y3": 0.2, "Sc": 0.22}, "spin_polarisation_at_fermi_level_percent": -9, "list_of_orders": [{"order": "parallel spins", "energy_meV_per_magnetic_atom": 0}, {"order": "spins opposed in none of the Sc–Sc pairs at 3.95 Å and all at 5.41 Å (0.1 μB on Y)", "energy_meV_per_magnetic_atom": 4.2}, {"order": "spins opposed in none of the Sc–Y3 pairs at 3.34 Å, all of the Y3–Y3 pairs at 3.46 Å, none of the Sc–Sc pairs at 3.95 Å and none at 5.41 Å (0.1 μB on Y)", "energy_meV_per_magnetic_atom": 4.3}]}, "structure": {"cell": {"a": 6.416, "b": 6.627, "c": 8.533, "beta": 99.55}, "sites": [["Y", "2e", 0.0806, 0.25, 0.3448], ["Y", "2e", 0.1596, 0.25, 0.9594], ["Y", "4f", 0.4133, 0.5023, 0.6816], ["Sc", "2e", 0.6652, 0.25, 0.9918], ["In", "2e", 0.8435, 0.25, 0.6395]], "relaxed_in": "r²SCAN", "starting_structure": "a calculated one from the Alexandria database"}, "ground_state": {"method": "r²SCAN", "program": "dft", "energy_above_hull_meV_per_atom": 118}, "notes_on_the_results": {"notes": ["By their coarse meshes of k-points, the list's energies can be several meV off.", "The polarisation is averaged over about 0.1 eV, and is negative since it favours the minority spin.", "The magnetic order is undecided, since the lowest states are too close to rank with confidence. One of them has opposed spins and no net moment, and the values are for another.", "This is the lowest state found from 20 collinear starts. The list's distances and energies, per magnetic atom, are from rougher runs with fewer k-points, on the structure relaxed from parallel spins. With the two compared states relaxed and with the full k-points, the best other state lies 3.1 meV per magnetic atom higher. The list leaves out further states, from +5.7 up. The atoms that count as magnetic here are half of the Y and all of the Sc."]}}